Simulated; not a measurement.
{"formula": "NaCl", "space_group": "Fm-3m", "property": "the electronic permittivity and Born charges in a chosen functional, on the same structure", "method": {"name": "the electrons' response, starting from the crystal as relaxed in r²SCAN", "program": "our DFT code", "settings": {"functional": "pbesol"}, "run_in": "PBEsol", "as_run": ["Our DFT code calculated the response to a field by perturbation theory in PBEsol, on the structure from r²SCAN."], "by_quantity": ["birefringence: PBEsol, on the structure from r²SCAN, of the electrons alone, at long wavelengths; in size", "electronic permittivity: PBEsol, on the structure from r²SCAN", "refractive index: PBEsol, on the structure from r²SCAN, of the electrons alone, at long wavelengths"], "in_general": "Perturbation theory in the chosen functional, with no U, gives the electrons' response to a uniform field, with local fields and exchange and correlation. The structure and magnetic order stay the ground state's, so a difference between functionals is the electrons' alone. Against about 20 crystals' measurements, the mean permittivity in PBEsol was typically 10% high, in r²SCAN 4% high and in HSE06 2% off, more at narrow gaps. Our DFT code, or in a repeat VASP, gives the permittivity and the Born charges, and our own scripts impose the crystal's symmetry and the charges' sum rule, and take square roots for the indices."}, "notes": ["Our DFT code calculated the response to a field by perturbation theory in PBEsol, on the structure from r²SCAN."], "values": {"electronic_permittivity_in_PBEsol": 2.56, "refractive_index_in_PBEsol": 1.601, "birefringence_in_PBEsol": 0}, "structure": {"cell": {"a": 5.606}, "sites": [["Na", "4a", 0, 0, 0], ["Cl", "4b", 0.5, 0.5, 0.5]], "relaxed_in": "r²SCAN", "starting_structure": "a measured one from the Crystallography Open Database"}, "notes_on_the_results": {"notes": ["Electronic permittivity ε∞, with the ions held: 2.56. Well below the gap and above the vibrations, the mean gives a refractive index of 1.601.", "Born charges in e, as means over directions: Na +1.09, Cl −1.09."]}, "run_times": {"this_calculation": ["Our DFT code, PBEsol single point (2 atoms, 6×6×6 k-mesh): 1 s on 4 vCPUs (Intel Xeon).", "Our DFT code, PBEsol DFPT permittivity and Born charges with their ground state (2 atoms, 6×6×6 k-mesh, 6×6×6 k-mesh for the field's response in a reduced basis): 3 s on 4 vCPUs (Intel Xeon).", "Together these used 16 vCPU-seconds."]}}